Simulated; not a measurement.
{"formula": "RbCd3V3O11", "space_group": "P2_1/c", "property": "orbital make-up of the electronic states", "method": {"name": "r²SCAN, with Löwdin's projections of the states", "program": "our DFT code", "known_error": "In our tests on 61 crystals, our DFT code and VASP agreed within 0.05 eV on a centre and 1 point on a share nine times in ten, but another choice of orbitals often changes a share by 10 to 60% of itself, and typically moves a centre by 0.1 eV, or by 0.3 for an early metal's d and 0.7 for a metal's p."}, "notes": ["Our DFT code projects the states on free atoms' orbitals, made orthogonal by Löwdin's method, and our own script averages over energy, so counts and shares are approximate.", "A shell's centre is the mean energy of the middle 80% of its filled states, over all its element's atoms, and its marks are the means around their 10% and 90% points. Its count includes its share of the bonds, so a formally empty shell has one too.", "What a shell has below the lowest energy that is counted, as in the 2s bands of N, O and F, is left out, so its count can be short.", "In our tests against measurement (in arXiv:1505.05245 and arXiv:2007.11150), r²SCAN put the d states of Zn and Cd 1.6 to 3.2 eV too high.", "Energies are from the valence-band top, and states are counted down to −12 eV, or −17 for Rb 4p and Cd 4d. A shell may have gaps between its marks, so its centre is a mean and needn't be a level. Weight in a distant band can pull a mark far out, and the centre too.", "The shares of the highest filled and the lowest empty state are means over any states that are degenerate with them. Those within 0.3 eV can differ, since a flatter band nearby can outweigh that state.", "The rest of the states lies in shells that aren't named, such as most elements' outer s, or in no orbital, as between the atoms. Most metals' empty p shells aren't projected on, so their neighbours' counts and shares take in part of that weight.", "These states are calculated without spin–orbit coupling, which would split Rb 4p.", "The remaining notes are on the crystal's structure and ground state.", "In a chromate or an alkali metal's vanadate, the gap in r²SCAN can be too wide, as four were by 15 to 23% in our tests."], "structure": {"cell": {"a": 8.4, "b": 9.781, "c": 12.613, "beta": 98.45}, "sites": [["Rb", "4e", 0.1107, 0.2479, 0.0105], ["Cd", "4e", 0.081, 0.6246, 0.7616], ["Cd", "4e", 0.4346, 0.6036, 0.6534], ["Cd", "4e", 0.453, 0.6458, 0.9321], ["V", "4e", 0.2214, 0.5669, 0.3951], ["V", "4e", 0.2339, 0.5688, 0.1484], ["V", "4e", 0.3201, 0.175, 0.2853], ["O", "4e", 0.0365, 0.5019, 0.3774], ["O", "4e", 0.0514, 0.5002, 0.1266], ["O", "4e", 0.1304, 0.2301, 0.2657], ["O", "4e", 0.2153, 0.7425, 0.3977], ["O", "4e", 0.2186, 0.7424, 0.1483], ["O", "4e", 0.322, 0.5074, 0.7847], ["O", "4e", 0.3218, 0.5157, 0.2828], ["O", "4e", 0.3241, 0.5028, 0.5073], ["O", "4e", 0.3439, 0.5102, 0.0547], ["O", "4e", 0.4146, 0.2326, 0.4087], ["O", "4e", 0.4215, 0.2394, 0.1894]], "relaxed_in": "r²SCAN", "starting_structure": "a measured one from the Crystallography Open Database"}, "values": {"filled_shells": {"Rb 4p": {"electrons_per_atom": 6.0, "centre_eV": -8.21, "lower_mark_eV": -8.3, "upper_mark_eV": -8.0}, "Cd 4d": {"electrons_per_atom": 9.9, "centre_eV": -6.11, "lower_mark_eV": -6.4, "upper_mark_eV": -4.4}, "V 3d": {"electrons_per_atom": 3.0, "centre_eV": -2.95, "lower_mark_eV": -4.4, "upper_mark_eV": -1.6}, "O 2p": {"electrons_per_atom": 4.9, "centre_eV": -2.01, "lower_mark_eV": -4.3, "upper_mark_eV": -0.4}}, "shares_within_0.3_eV_of_the_valence_band_top_percent": {"O 2p": 93, "Cd 4d": 5, "V 3d": 1, "the rest": 2}, "shares_within_0.3_eV_of_the_conduction_band_bottom_percent": {"V 3d": 67, "O 2p": 19, "the rest": 13}, "shares_of_the_highest_filled_state_percent": {"O 2p": 90, "Cd 4d": 8, "V 3d": 1, "the rest": 1}, "shares_of_the_lowest_empty_state_percent": {"V 3d": 68, "O 2p": 16, "the rest": 16}}, "ground_state": {"method": "r²SCAN", "program": "our DFT code", "energy_above_hull_meV_per_atom": 0, "magnetic_order": "none"}, "notes_on_the_results": {"notes": ["The highest energy at which Rb 4p holds most of the states is −8.13 eV, and the next band begins 1.55 eV above that."]}, "run_times": {"this_property": ["Our DFT code, r²SCAN single point with density of states (72 atoms, 3×3×3 k-mesh, 210-point k-mesh for the density of states): 12 min on 16 vCPUs (Intel Xeon)."]}}